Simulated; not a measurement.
{"fragment": "CHCHCCH", "formula": "C4H3", "face": "NiAl(100)", "about": "Part of a network of reactions for the thermal atomic layer deposition of NiAl on itself. The slab was cut from the crystal at rev-vdW-DF2's lattice (a = 2.881 Å), and is 8.6 Å thick, with its lowest 57% of atoms held and Al outermost. In rev-vdW-DF2 its surface energy is 26% above that of the lowest face that was tried, (110), at chemical potentials midway between those of the film's equilibria with its two neighbouring solids. In rev-vdW-DF2's tests of this slab with Cl, CO and an adatom, a finer k-mesh than the energies' moved an energy of adsorption by up to 0.02 eV (1.4%), a wider cell (where the site was the same) by 0.007 eV (0.4%), and more held layers by 0.03 eV (1.9%), where the percentages are of those energies' mean size.", "method": "Plane-wave PAW DFT. rev-vdW-DF2 made the structures and vibrations, from starts that learned potentials proposed, and r²SCAN+rVV10, optB88-vdW and RPBE are single points on those structures. optB88-vdW is close kin to rev-vdW-DF2, so their agreement shows little, and RPBE has no dispersion, so it binds large fragments too weakly. A star marks what is adsorbed. Each fragment is alone in its cell on a clean face, where a film that grows is crowded and rough. Energies are electronic, with no zero-point energy unless they say so. The slab is Al48Ni36, with its lowest 48 atoms held, in a cell of 1.00 nm² by 25 Å, with a dipole correction. Its k-mesh is 2×2 shifted for structures and 3×3 shifted for energies, which are extrapolated from a Gaussian smearing of 0.2 eV. Each energy had a search for lower electronic states. rev-vdW-DF2's also tested for a magnet, and the other methods have spin only where it found one. Free molecules and solids were relaxed in rev-vdW-DF2 too, in cells and meshes of their own, and each method has one cutoff for them and the slab. Atoms count as bonded within 1.22 times the sum of their covalent radii plus 0.1 Å, and hollows of different stacking aren't told apart. Wavenumbers are with the slab held still, so by the reduced mass the stretch of a bond to one of its atoms is too low, by up to about half where that atom is much the lighter.", "search": "The learned potential PET-MAD relaxed 112 starts, which were made by docking it at random sites. It then tried 64 changes to the lowest. Another learned potential relaxed 144 more starts. DFT relaxed 2 of the proposed structures.", "known_errors": ["Against 9 binding energies of H, O and small molecules on Ru, Rh and Ir, derived from measurements, the mean absolute error was 0.33 eV (29% of the mean size) in rev-vdW-DF2, 0.49 (43%) in r²SCAN+rVV10, 0.33 (29%) in optB88-vdW and 0.29 (25%) in RPBE. In rev-vdW-DF2, all of them were too strong. RPBE's error is mostly that of NH₃ and two alkanes, which it binds too weakly or not at all. In rev-vdW-DF2, 7 differences between them of over 0.2 eV (0.61 on average) were 25% off, and 100% had the right sign. So rev-vdW-DF2 missed our pass mark (0.2 eV and 25%, with differences under 50% off and 85% right in sign). Trends between faces are barely tested. No measured case had a halogen, a precursor or a large ligand, or was on Mo or a compound.", "A random 75 early fragments were searched again, about three times as hard and from another seed. In rev-vdW-DF2 that found a state over 0.1 eV lower (3% of a mean formation energy) in 6 of them, by at most 0.8 eV. The larger ones among them had had about 50 to 65 starts on PET-MAD, where later ones have 112."], "first_starts_that_became_something_else_on_PET-MAD": {"CHCCCH* + H*": 4, "cyclo[CCHCHCH]*": 3, "CHCHCC* + H*": 1, "CHCHCHC*": 1}, "formation_energy_eV": {"reaction": "4 CH4(g) → CHCHCCH* + 6.5 H2(g)", "rev-vdW-DF2": 3.65, "r²SCAN+rVV10": 4.25, "optB88-vdW": 3.49, "RPBE": 4.79, "range": "1.30 eV, 32% of their mean size (0.76 eV without RPBE)", "signs": "agree"}, "in_rev-vdW-DF2": {"bonded": "C to 2 Al (×3); C to 1 Al", "bonds_to_the_slab_Å": {"C1–Al(s)": [2.11, 2.11], "C3–Al(s)": [1.99, 2.13], "C4–Al(s)": [2.47], "C6–Al(s)": [2.09, 2.1]}, "own_bonds_Å": {"C1–H2": 1.1, "C1–C3": 1.51, "C3–C4": 1.41, "C4–H5": 1.1, "C4–C6": 1.5, "C6–H7": 1.1}, "bader_charge_e": -3.47, "bader_charges_e": {"C1": -1.18, "H2": 0.01, "C3": -1.0, "C4": -0.13, "H5": 0.02, "C6": -1.2, "H7": 0.01}, "work_function_eV": {"clean": 4.22, "with_it": 4.12}, "largest_move_of_a_slab_atom_Å": 0.32, "wavenumbers_cm-1": "178 230 319 338 411 441 463 537 571 697 722 863 908 961 1073 1133 1221 1353 2922 2932 2950", "poses_and_their_eV_above_it_on_the_structures_mesh": [["C to 2 Al (×3); C to 1 Al", 0.0], ["C to 2 Al (×3)", 0.26]], "structure_Å": "C1 0.00 0.00 1.50; H2 0.34 -0.09 2.54; C3 -1.33 0.69 1.32; C4 -2.01 1.73 1.99; H5 -1.56 2.16 2.90; C6 -3.33 2.32 1.60; H7 -3.81 2.78 2.48; Al(s) 0.01 -1.63 0.15; Al(s) 1.49 0.62 0.13; Al(s) -2.37 -0.13 -0.17; Al(s) -0.86 2.16 -0.15; Al(s) -3.18 3.78 0.11; Al(s) -4.63 1.51 0.18"}, "run_times": ["a search for a fragment's poses with the learned potential PET-MAD (91 atoms): 479 s on 16 vCPUs (AMD EPYC).", "relaxations with a learned potential, and not DFT (91 atoms): 20 s on one shared H100.", "rev-vdW-DF2 relaxation of a slab, 3 runs (84 to 91 atoms): 53 to 177 s each on 16 vCPUs (Intel Xeon).", "rev-vdW-DF2 single point on a slab, with a search for lower electronic states, 3 runs (84 to 91 atoms): 25 to 516 s each on 16 vCPUs (AMD EPYC, Intel Xeon).", "r²SCAN+rVV10 single point on a slab, with a search for lower electronic states, 2 runs (84 to 91 atoms): 170 to 214 s each on 16 vCPUs (AMD EPYC, Intel Xeon).", "optB88-vdW single point on a slab, with a search for lower electronic states, 2 runs (84 to 91 atoms): 37 to 66 s each on 16 vCPUs (AMD EPYC, Intel Xeon).", "RPBE single point on a slab, with a search for lower electronic states, 2 runs (84 to 91 atoms): 29 to 58 s each on 16 vCPUs (AMD EPYC, Intel Xeon).", "rev-vdW-DF2 force constants of an adsorbate by finite differences in the DFT code, 2 runs (91 atoms): 684 to 716 s each on 16 vCPUs (Intel Xeon)."]}